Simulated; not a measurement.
{"material": "amorphous Zr₃₉Ti₃₅Si₂₆ oxide", "nominal_atomic_percent": {"O": 66.67, "Si": 8.67, "Ti": 11.67, "Zr": 13.0}, "how_its_cells_were_made": "The learned potential PET-MAD-S 1.6 cooled 6 melts of about 100 atoms (starting temperature 3700 to 4300 K) at 82 to 96 K/ps, with its pressure corrected to DFT's, to 45% of their starting temperature, and then to 300 K in a few ps. VASP, in r²SCAN+rVV10 without spin, then relaxed each glass's atoms and volume at 0 K. Springs kept the hot anions from pairing. So fast a quench leaves more disorder than a real glass has, and the composition may really crystallise or unmix.", "cell": "Number 2 of 6. One cell's values scatter about the glass's.", "atoms_in_the_cell": {"O": 68, "Si": 9, "Ti": 12, "Zr": 13}, "structure": {"method": "A learned potential's quench, last relaxed in r²SCAN+rVV10 by our DFT code.", "cubic_cell_side_angstrom": 10.765, "positions_angstrom": {"O": [[7.52, 1.75, 1.85], [2.29, 7.03, 2.92], [8.89, 6.34, 9.53], [1.64, 7.97, 5.47], [9.71, 5.06, 6.17], [6.93, 3.04, 3.97], [9.5, 7.02, 1.05], [4.78, 9.68, 7.73], [1.64, 2.36, 8.6], [9.14, 3.99, 0.74], [2.3, 0.08, 7.25], [6.42, 9.83, 0.67], [3.85, 8.51, 10.18], [5.99, 6.8, 7.67], [3.49, 5.98, 9.26], [8.31, 2.15, 9.38], [8.71, 8.99, 4.31], [1.47, 8.3, 8.44], [5.76, 4.3, 6.14], [1.12, 5.93, 10.09], [4.67, 8.26, 2.6], [10.14, 7.17, 7.29], [6.63, 10.59, 3.85], [6.89, 9.05, 9.02], [2.93, 9.77, 4.23], [7.23, 8.05, 2.41], [3.26, 3.52, 5.71], [10.35, 4.21, 8.99], [3.58, 3.36, 10.58], [3.14, 1.58, 3.72], [1.68, 5.08, 7.37], [6.02, 4.01, 9.87], [10.16, 6.88, 3.59], [4.0, 3.39, 8.03], [8.91, 0.71, 4.85], [1.2, 0.21, 9.8], [10.18, 1.04, 7.97], [0.98, 3.37, 0.17], [3.62, 6.2, 6.0], [7.34, 9.88, 6.36], [5.01, 3.01, 2.08], [0.19, 2.78, 5.92], [8.38, 2.41, 6.64], [0.89, 0.62, 4.98], [9.19, 4.02, 3.74], [3.73, 0.85, 9.32], [5.05, 1.8, 5.57], [8.93, 9.6, 0.99], [0.09, 8.94, 2.48], [6.5, 6.96, 0.03], [4.56, 5.45, 0.95], [4.95, 6.09, 3.92], [1.88, 0.04, 1.88], [0.56, 2.8, 2.81], [7.4, 6.05, 5.2], [0.44, 5.32, 1.74], [6.08, 2.33, 7.81], [1.47, 5.03, 4.83], [5.32, 8.11, 5.53], [9.79, 8.96, 9.3], [9.92, 1.05, 0.42], [4.54, 0.11, 2.38], [10.7, 9.61, 6.72], [6.02, 1.14, 10.16], [7.21, 5.07, 2.22], [7.81, 4.43, 7.89], [1.34, 8.22, 0.47], [2.66, 4.07, 2.17]], "Si": [[1.12, 3.83, 1.72], [2.58, 4.98, 6.05], [2.23, 0.82, 8.7], [3.01, 0.12, 3.0], [10.67, 8.58, 8.0], [7.64, 2.78, 8.04], [7.88, 10.26, 4.9], [4.81, 3.03, 6.6], [4.01, 3.96, 1.29]], "Ti": [[10.05, 1.27, 6.22], [5.92, 9.5, 2.4], [5.71, 6.18, 5.72], [2.33, 7.49, 9.79], [1.56, 9.95, 5.84], [9.11, 8.22, 2.75], [8.14, 3.57, 2.4], [9.41, 5.39, 7.99], [5.0, 2.55, 9.5], [0.82, 7.21, 2.03], [10.03, 5.4, 0.11], [6.14, 8.75, 7.18]], "Zr": [[3.53, 7.69, 4.41], [5.07, 10.0, 9.69], [5.87, 6.45, 2.14], [0.36, 10.11, 0.75], [5.45, 1.75, 3.61], [2.12, 4.33, 9.2], [8.19, 8.14, 10.42], [7.85, 0.73, 0.32], [10.49, 2.12, 9.6], [5.49, 5.88, 9.48], [7.99, 4.1, 5.36], [1.55, 2.66, 4.52], [0.13, 6.51, 5.37]]}}, "density": {"method": "The volume that VASP's r²SCAN+rVV10 gave after the learned potential's quench.", "known_error": "It was 4% from the measured density (root mean square) in 45 oxide glasses and dense films.", "g_per_cm3": 4.13}, "thermal_conductivity": {"method": "Calculated by the harmonic theory of Allen and Feldman, in r²SCAN+rVV10 without spin, by our plane-wave PAW DFT code. That relaxed the cell's atoms again at its volume, to 0.003 eV/Å, and found its force constants by perturbation theory, at 500 eV and Γ. They were interpolated to 4×4×4 wavevectors, with the long-ranged forces of the Born charges. A mode's diffusivity sums its couplings to the others by the heat flux, and we gave that sum's delta function a Gaussian's standard deviation of 1.2 meV, which is four spacings of the lower half of the modes. The modes have Bose–Einstein statistics, and the structure is frozen at every temperature. Anharmonicity, the long free paths of sound waves, any electrons' heat and a film's interfaces are left out.", "known_error": "It usually reads low, and it failed its check on films. For about 55 bulk oxide glasses at room temperature, it gave a median 0.8 of the measured value, and 0.65 to 1.1 for eight in ten. About a quarter of those were measured as diffusivities, which we multiplied by our own heat capacities. For 19 oxide and nitride films the median was 0.8 too, but that range was 0.5 to 1.6, and it predicted the changes between one laboratory's films no better than assuming none. In–Zn and In–Ga–Zn oxides read 0.45 to 0.75, and no oxide of Hf or Zr could be checked. Other temperatures are nearly unchecked, and the cold values can be much lower still, as Si₃N₄'s was at 100 K.", "at_300_k_w_per_m_k": 0.946, "along_x_y_and_z_at_300_k_w_per_m_k": [0.985, 0.94, 0.914], "by_temperature_w_per_m_k": {"100 K": 0.454, "150 K": 0.642, "200 K": 0.777, "250 K": 0.875, "300 K": 0.946, "400 K": 1.04, "500 K": 1.09, "600 K": 1.13}}, "dielectric_response": {"method": "Perturbation theory in r²SCAN+rVV10 by our DFT code, on a shifted 2×2×2 mesh, with the ions' part from the harmonic modes at Γ. One soft mode can dominate that part in a cell.", "known_error": "These weren't themselves checked against measurements. In 356 oxide cells both constants were a median 2% above those of a method in VASP, whose static constant erred by about 25% against measured oxides. That one was 1.6 to 1.8 times too high for five of nine films with much La or Zr, and only 0.4 to 0.6 of the four highest measured constants, those of Nb₂O₅, SrTa₂O₆, LaLuO₃ and a bismuth borate.", "electronic_dielectric_constant": 4.18, "static_dielectric_constant": 16.2, "mean_born_charges_e": {"O": -2.32, "Si": 3.78, "Ti": 4.66, "Zr": 5.22}}, "run_times": ["r²SCAN+rVV10 relaxation, perturbation theory with a field and Allen–Feldman sums in our DFT code (102 atoms): 548 s on 16 vCPUs (AMD EPYC)."]}